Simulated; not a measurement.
{"formula": "PdGa8", "space_group": "I4/mmm", "property": "plasma frequency and Fermi velocity", "method": {"name": "r²SCAN", "program": "The DFT code and BoltzTraP2 26.3.1", "known_error": "In our tests on 28 metals, its plasma frequencies missed the measured ones by 13% in the median and were mostly too high, most of all in the magnets Fe and FeSn, at 1.7 and 2.6 times the measured."}, "notes": ["BoltzTraP2 interpolated the bands from 6426 irreducible k-points. The sums over the Fermi surface are at 300 K, without spin–orbit coupling. The plasma frequency is Drude's, unscreened. All electrons are taken to have one mean free path λ, which isn't calculated. Correlations that make electrons heavier are left out."], "structure": {"cell": {"a": 10.85, "c": 2.706}, "sites": [["Pd", "2a", 0, 0, 0], ["Ga", "8h", 0.3477, 0.3477, 0], ["Ga", "8i", 0.3321, 0, 0]], "relaxed_in": "r²SCAN", "starting_structure": "a calculated one from the Alexandria database"}, "values": {"plasma_frequency_eV": 9.03, "rms_fermi_velocity_1e5_m_per_s": 12.1, "resistivity_times_mean_free_path_1e-16_ohm_m2": 7.79, "lowest_plasma_frequency_eV": 8.63, "highest_plasma_frequency_eV": 9.78, "resistivity_times_mean_free_path_along_best_axis_1e-16_ohm_m2": 6.63, "resistivity_times_mean_free_path_along_worst_axis_1e-16_ohm_m2": 8.54}, "ground_state": {"method": "r²SCAN", "program": "dft", "energy_above_hull_meV_per_atom": 187, "magnetic_order": "none"}, "notes_on_the_results": {"notes": ["The plasma frequency is 8.63 eV in the ab plane and 9.78 along c, with a root mean square of 9.03. On their own k-mesh, these sums have 0.38 states per eV and atom at the Fermi level.", "The resistivity times λ is 8.54 × 10⁻¹⁶ Ω m² in the ab plane and 6.63 along c, with a harmonic mean of 7.79."]}, "run_times": {"this_property": ["r²SCAN single point with band energies (9 atoms, 375 k-points, bands at 78 k-points): 16 s on 4 vCPUs (Intel Xeon).", "r²SCAN single point with band energies, 13 runs (9 atoms, 375 k-points): from 7 s (bands at 345 k-points) to 64 s (bands at 2,142 k-points) on 16 vCPUs, summing to 4.3 min.", "BoltzTraP2, band interpolation and Boltzmann transport, 5 runs (9 atoms, 6 bands): from 11 s (78 irreducible k-points) to 56 s (2,280 irreducible k-points) on 4 vCPUs (AMD EPYC), summing to 1.9 min.", "BoltzTraP2, band interpolation and Boltzmann transport (9 atoms, 6 bands, 6,426 irreducible k-points): 3.4 min on 32 vCPUs (AMD EPYC).", "Together these used 3.1 vCPU-hours."]}}